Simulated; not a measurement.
{"formula": "Tl2CS3", "space_group": "C2/c", "property": "relaxed structure and formation energy", "method": {"name": "r²SCAN+rVV10", "program": "our DFT code"}, "notes": ["A learned potential took the relaxation's first steps, and DFT finished it. No distortion of lower symmetry was looked for, except any that an order of spins or orbitals brings, so the crystal may be unstable against one.", "The values with spin–orbit coupling rest on a further run, with no atom moved. All the others leave it out. In our tests on six compounds, our DFT code and VASP differed by 0.01 eV per atom on average in the coupling's effect on the formation energy.", "The hull is built from a list of measured and predicted phases of these elements, in the same method. Most of those were relaxed by a learned potential and then loosely by DFT, which in a few left the potential's cell as it was.", "Without spin–orbit coupling, which lowers free atoms of Tl, Pb, Bi and Po, the cohesive energy is too high.", "A label such as S1 counts that element's sites, in the structure's order.", "The gap in r²SCAN+rVV10 is typically 20 to 30% too narrow, by our tests."], "values": {"formation_energy_eV_per_atom": -0.134, "energy_above_hull_meV_per_atom": 90, "cohesive_energy_eV_per_atom": 3.74, "band_gap_eV": 1.67, "gap_is_direct": false, "least_direct_gap_eV": 1.85, "density_g_per_cm3": 6.04, "volume_Å3_per_atom": 23.67, "magnetic_order": "none", "formation_energy_with_spin_orbit_eV_per_atom": -0.085, "band_gap_with_spin_orbit_eV": 1.62, "least_direct_gap_with_spin_orbit_eV": 1.8, "dimensions_of_bonding": 3, "is_polar": false, "nearest_neighbours_Å": {"C–S": 1.71, "Tl–S": 3.06}, "neighbours": {"Tl": "8 S at 3.06 to 3.69 Å and 4 Tl (2 at 3.79, 1 at 3.88 and 1 at 3.96 Å) [1 more S at 4.01 Å]", "C": "3 S (2 at 1.71 and 1 at 1.72 Å)", "S1": "1 C at 1.72 Å and 6 Tl (2 at 3.06, 2 at 3.37 and 2 at 3.58 Å)", "S2": "1 C at 1.71 Å and 4 Tl at 3.11 to 3.29 Å"}, "shortest_distances_of_other_pairs_Å": {"Tl–C": 3.43}, "lowest_mixture_of_other_formulas": [{"formula": "TlS", "space_group": "I4/mcm", "share_of_atoms": 0.444, "formation_energy_eV_per_atom": -0.329, "structure_is_from": "the Materials Project"}, {"formula": "Tl2S5", "space_group": "P2_12_12_1", "share_of_atoms": 0.389, "formation_energy_eV_per_atom": -0.2, "structure_is_from": "the Materials Project"}, {"formula": "C", "share_of_atoms": 0.167}], "energy_above_that_mixture_meV_per_atom": 90}, "measured": ["Measured on Tl2CS3 (phase not stated): formation enthalpy -87.9 kJ/mol (298 K)."], "structure": {"cell": {"a": 11.365, "b": 6.227, "c": 9.114, "beta": 118.24}, "sites": [["Tl", "8f", 0.1614, 0.1761, 0.13], ["C", "4e", 0, 0.5456, 0.25], ["S", "4e", 0, 0.8219, 0.25], ["S", "8f", 0.1127, 0.4064, 0.4213]], "relaxed_in": "r²SCAN+rVV10", "before_relaxation": {"source": "a calculated one from the Materials Project", "space_group": "C2/c", "cell": {"a": 11.264, "b": 6.79, "c": 9.525, "beta": 117.21}, "sites": [["Tl", "8f", 0.1515, 0.1987, 0.1202], ["C", "4e", 0, 0.5603, 0.25], ["S", "4e", 0, 0.8142, 0.25], ["S", "8f", 0.1156, 0.4318, 0.4095]]}}, "notes_on_the_results": {"notes": ["Through its 8 S, Tl shares faces with 4 Tl, edges with 7 Tl and 3 C, and corners with 8 Tl and 2 C. Through its 3 S, C shares edges with 6 Tl, and corners with 4 Tl.", "The formation energy is relative to hcp Tl, graphite and orthorhombic S₈.", "No moments survive from a start with parallel spins.", "The band gap is indirect, from a point near k = (0.22, 0.46, 0.21) to a point near k = (0.46, 0.25, −0.51). The least direct gap lies at a point near k = (0.45, 0.3, −0.52). Here k is in the reciprocal axes of the conventional cell."], "on_the_method": {"known_error": "On compounds with a large volume per atom in our tests, it missed measured formation enthalpies by 0.06 eV per atom and volumes by 1.7% on average. Its competing phases and elements may have used any of our builds. Put on one zero, their energies agreed within 0.13 meV per atom in nine of ten, but about one magnetic run in fifty ended in another state."}}, "run_times": {"relaxation_and_ground_state": ["The learned potential PET-MAD, first guess at the structure, which DFT may not use (12 atoms): 21 s on 4 vCPUs (AMD EPYC).", "Our DFT code, r²SCAN+rVV10 single point, 2 runs (12 atoms): 7 s (30 k-points) and 10 s (36 k-points, spin-polarised) on 4 vCPUs (AMD EPYC).", "Our DFT code, r²SCAN+rVV10 relaxation, 2 runs (12 atoms): 8 s (144 k-points, 2 steps) and 10 s (36 k-points, 9 steps) on 16 vCPUs (AMD EPYC).", "Our DFT code, r²SCAN+rVV10 single point with band energies, 2 runs (12 atoms, 32 k-points): 6 s (bands at 53 k-points) and 8 s (bands at 88 k-points) on 16 vCPUs (AMD EPYC).", "Our DFT code, r²SCAN+rVV10 single point with band energies (12 atoms, 32 k-points, bands at 30 k-points): 10 s on 4 vCPUs (AMD EPYC).", "Our DFT code, r²SCAN+rVV10+SOC single point with band energies (12 atoms, 30 k-points, bands at 14 k-points): 10 s on 16 vCPUs (AMD EPYC).", "Together these used 14 vCPU-minutes."]}}